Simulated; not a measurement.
{"formula": "BaIr2Sn2", "space_group": "I4/mmm", "property": "optical response and colour of a metal", "method": {"name": "r²SCAN", "program": "dft", "known_error": "In our tests on 21 metals, its reflectance near 633 nm missed the measured one by 4 percentage points in the median, but by 19 to 28 in copper, TiN and AuAl₂, and in an earlier test by 38 in VN."}, "notes": ["The spectrum is that of independent particles, without local fields or spin–orbit coupling. The free electrons' damping isn't calculated, but taken as 0.1 eV. The transitions between bands are smeared by 0.1 eV, and their lifetimes, which would smooth peaks and dips, are left out.", "A reflectance is a flat surface's at normal incidence, and the colour is that of its mirror reflection in daylight. They and ε are means over polarisations. The film is free-standing and has that mean ε, and the sunlight is AM1.5G. The sphere is far smaller than the wavelength, and a value for a range is a mean over photon energy. The dip is the lowest clear local minimum from 390 to 750 nm, and its place is only rough.", "The lowest plasmon is taken as the first energy at which ε₁ rises through zero with an ε₂ under 2, or under 5 if that zero is sharp. The strongest peak of energy loss can lie far higher. Over 8 eV ε₁ often grazes zero, so the plasmon can be many eV wide, and another zero could have counted. Its energy hasn't been tested against measurement."], "caution": "The crystal's structure or ground state is in some doubt; see the notes after the results.", "values": {"unscreened_plasma_energy_of_free_electrons_eV": 4.5, "least_unscreened_plasma_energy_over_polarisations_eV": 4.4, "polarisation_of_plasmon_and_onset": "none, as they are those of the mean ε", "lowest_plasmon_eV": 12.42, "interband_onset_eV": null, "reflectance_percent": {"450 nm": 47, "550 nm": 52, "633 nm": 49, "650 nm": 48}, "permittivity_at_633_nm": {"ε1": 2.6, "ε2": 16}, "dip_in_reflectance": {"wavelength_nm": 720, "reflectance_percent": 46}, "interband_ε2": {"0.5 eV": 49, "0.75 eV": 24, "1 eV": 20, "1.25 eV": 16, "1.5 eV": 12, "2 eV": 16, "3 eV": 8.5, "5 eV": 8.4}, "colour_CIELAB": {"L*": 77, "a*": -4, "b*": 5, "C*": 6}, "sunlight_absorbed_by_an_opaque_piece_percent": 44, "daylight_through_a_10_nm_film_percent": 28, "width_of_hyperbolic_range_eV": 0.0, "absorption_of_a_small_sphere_in_water_um2_per_um3": {"400 to 700 nm": 20, "700 to 1350 nm": 8.1}, "mean_interband_ε2_from_800_to_2500_nm": 21}, "structure": {"cell": {"a": 4.614, "c": 10.944}, "sites": [["Ba", "2a", 0, 0, 0], ["Ir", "4e", 0, 0, 0.3857], ["Sn", "4d", 0, 0.5, 0.25]], "relaxed_in": "r²SCAN", "starting_structure": "a calculated one from the Open Quantum Materials Database"}, "ground_state": {"method": "r²SCAN", "program": "dft", "energy_above_hull_meV_per_atom": 75, "magnetic_order": "none"}, "notes_on_the_results": {"notes": ["The free electrons' plasma energy is 4.50 eV (4.4 across c and 4.7 along c). The mean ε₁ first rises through zero at 1.60 eV, but with an ε₂ of 12 that is too damped to count as a plasmon. The lowest zero that is sharp, or has little loss, is the plasmon at 12.42 eV.", "Up to 8 eV, the mean ε₂ of the transitions between bands has local peaks of 16 at 2.1 eV and 9.2 at 5.4 eV. It is already over 1 at 0.3 eV, the lowest energy that is looked at, so no onset is given. A clear window, in which it stays under 1 just above the plasmon, is looked for only where the plasmon lies under 5 eV.", "At 633 nm, by axis, ε is 5.8 + 16i across c and −3.9 + 16i along c. Depending on the polarisation, it reflects 46% across c and 55% along c, a contrast of 10 points by the unrounded values.", "The absorption of a small sphere of it in water has no strong, clear peak between 0.5 and 5 eV, but rises to 47 μm² per μm³ by 5 eV. The sphere's plasmon needs ε₁ near −3.5 and a small ε₂.", "From 1.46 eV to 2.41 eV, ε₁ is negative for one polarisation and positive for another, and that is the widest of several such stretches. But to count as hyperbolic it has to be larger in size than ε₂ in both, and no such range is 0.05 eV wide. Within that stretch it comes nearest at 1.66 eV, where ε is 4.3 + 13i across c and −4.2 + 12i along c.", "The remaining notes are on the crystal's structure and ground state.", "Another structure of this formula, one from OQMD in space group P4/nmm, lies 61 meV per atom below the crystal."]}, "run_times": {"this_property": ["r²SCAN single point with independent-particle optics (5 atoms, 512 k-points, 88 bands, k·p interpolation between the k-points): 78 s on 4 vCPUs (Intel Xeon)."]}}